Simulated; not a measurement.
{"formula": "Li2Cr2(HPO4)3(PO4)", "space_group": "P1", "property": "relaxed structure and formation energy", "method": {"name": "r²SCAN+U (U = 1 eV on Cr)", "program": "dft", "known_error": "On oxides and halides with a U in our tests, it missed measured formation enthalpies by 0.03 eV per atom and volumes by 1% on average. Its competing phases and elements may have used any of our builds. Put on one zero, their energies agreed within 0.13 meV per atom in nine of ten, but about one magnetic run in fifty ended in another state."}, "notes": ["A learned potential took the relaxation's first steps, and DFT finished it. No distortion of lower symmetry was looked for, except any that an order of spins or orbitals brings, so the crystal may be unstable against one.", "The hull is built from a list of measured and predicted phases of these elements, in the same method. Most of those were relaxed by a learned potential and then loosely by DFT, which in a few left the potential's cell as it was.", "The energies of the metals with a U, and of O₂, F₂ and Cl₂, each have a shift that is fitted to measured formation enthalpies.", "A label such as Li1 counts that element's sites, in the structure's order.", "The formation energy is relative to bcc Li, Cr's fitted energy, H₂ molecules, black P (measured enthalpies usually start from red P or else from white P, which lies higher) and O₂'s fitted energy.", "r²SCAN+U can choose the wrong magnetic order, or give one to a crystal that really has none."], "caution": "Some of these results are doubtful; see the notes after them.", "values": {"formation_energy_eV_per_atom": -2.222, "energy_above_hull_meV_per_atom": 31, "band_gap_eV": 0.0, "states_at_fermi_level_per_eV_per_atom": 0.14, "unenhanced_sommerfeld_coefficient_mJ_per_K2_per_mol_of_atoms": 0.34, "density_g_per_cm3": 3.05, "volume_Å3_per_atom": 10.1, "magnetic_order": "ferromagnetic", "kind_of_order_is_decided_in_this_method": false, "net_moment_μB_per_formula_unit": 5.0, "dimensions_of_bonding": 3, "is_polar": true, "nearest_neighbours_Å": {"H–O": 0.98, "P–O": 1.51, "Cr–O": 1.9, "Li–O": 1.91}, "neighbours": {"Li1": "5 O (4 at 1.91 to 2.01 and 1 at 2.37 Å) [1 more O at 2.77 Å]", "Li2": "5 O at 1.93 to 2.25 Å", "Cr1 and Cr2": "6 O at 1.90 to 2.01 Å [CrO₆ octahedron, angles 84 to 96°]", "H1 and H2": "1 O at 0.98 Å, facing 1 O at 1.78 Å (O–H···O 165 to 169°)", "H3": "1 O at 1.01 Å, facing 1 O at 1.57 Å (O–H···O 170°)", "P1, P2, P3 and P4": "4 O at 1.51 to 1.59 Å", "O1, O2, O7, O8, O11 and O12": "1 P at 1.51 to 1.54 Å and 1 Cr at 1.90 to 1.95 Å (P–O–Cr 132 to 160°)", "O3, O4, O9, O10, O15 and O16": "1 P at 1.52 to 1.55 Å, 1 Li at 1.93 to 2.06 Å and 1 Cr at 1.91 to 2.01 Å", "O5": "1 H at 1.01 Å, 1 P at 1.59 Å and 2 Li at 1.96 and 2.37 Å", "O6 and O13": "1 H at 0.98 Å and 1 P at 1.58 Å", "O14": "1 P at 1.52 Å and 2 Li at 1.91 and 2.25 Å"}, "shortest_distances_of_other_pairs_Å": {"Li–Cr": 2.93, "Li–Li": 3.09}, "lowest_mixture_of_other_formulas": [{"formula": "LiCrP2O7", "space_group": "P2_1", "share_of_atoms": 0.509, "formation_energy_eV_per_atom": -2.537, "structure_is_from": "the Materials Project"}, {"formula": "CrPO4·H2O", "space_group": "C2/c", "share_of_atoms": 0.25, "formation_energy_eV_per_atom": -2.039, "structure_is_by_analogy": true}, {"formula": "LiH2PO4", "space_group": "Pna2_1", "share_of_atoms": 0.222, "formation_energy_eV_per_atom": -2.031, "structure_is_from": "the Materials Project"}, {"formula": "O2", "share_of_atoms": 0.018}], "energy_above_that_mixture_meV_per_atom": 31}, "structure": {"cell": {"a": 4.848, "b": 7.335, "c": 7.877, "alpha": 89.78, "beta": 88.76, "gamma": 76.94}, "sites": [["Li", "1a", 0, 0, 0], ["Li", "1a", 0.2293, 0.6852, 0.2568], ["Cr", "1a", 0.1237, 0.8407, 0.6322], ["Cr", "1a", 0.624, 0.3449, 0.1289], ["H", "1a", 0.0277, 0.3737, 0.6231], ["H", "1a", 0.5316, 0.3389, 0.6503], ["H", "1a", 0.5769, 0.869, 0.1468], ["P", "1a", 0.0055, 0.6021, 0.9715], ["P", "1a", 0.2397, 0.0912, 0.2937], ["P", "1a", 0.5064, 0.0942, 0.7904], ["P", "1a", 0.739, 0.5893, 0.4716], ["O", "1a", 0.0859, 0.6502, 0.7898], ["O", "1a", 0.1587, 0.0295, 0.4677], ["O", "1a", 0.2662, 0.9903, 0.81], ["O", "1a", 0.2725, 0.5054, 0.0695], ["O", "1a", 0.3742, 0.9047, 0.1918], ["O", "1a", 0.3789, 0.2812, 0.6921], ["O", "1a", 0.4422, 0.2203, 0.3032], ["O", "1a", 0.4949, 0.7015, 0.5761], ["O", "1a", 0.6022, 0.1457, 0.9638], ["O", "1a", 0.6381, 0.5406, 0.2992], ["O", "1a", 0.7535, 0.9831, 0.6879], ["O", "1a", 0.8136, 0.4631, 0.9596], ["O", "1a", 0.8451, 0.397, 0.5657], ["O", "1a", 0.8796, 0.7802, 0.0709], ["O", "1a", 0.9811, 0.177, 0.1881], ["O", "1a", 0.981, 0.692, 0.4533]], "relaxed_in": "r²SCAN+U (U = 1 eV on Cr)", "before_relaxation": {"source": "a calculated one from the Alexandria database", "space_group": "P1", "cell": {"a": 4.91, "b": 7.475, "c": 8.038, "alpha": 89.9, "beta": 88.75, "gamma": 76.94}, "sites": [["Li", "1a", 0, 0, 0], ["Li", "1a", 0.2332, 0.6872, 0.2656], ["Cr", "1a", 0.1251, 0.8422, 0.6359], ["Cr", "1a", 0.6256, 0.3452, 0.1335], ["H", "1a", 0.0316, 0.3719, 0.6247], ["H", "1a", 0.5382, 0.3362, 0.6503], ["H", "1a", 0.5804, 0.8678, 0.1487], ["P", "1a", 0.0078, 0.6061, 0.9783], ["P", "1a", 0.2399, 0.0886, 0.294], ["P", "1a", 0.507, 0.0974, 0.792], ["P", "1a", 0.7408, 0.5882, 0.478], ["O", "1a", 0.088, 0.6529, 0.7995], ["O", "1a", 0.1595, 0.0281, 0.4656], ["O", "1a", 0.2668, 0.996, 0.8113], ["O", "1a", 0.2749, 0.5128, 0.0753], ["O", "1a", 0.3761, 0.9049, 0.1924], ["O", "1a", 0.3826, 0.2812, 0.692], ["O", "1a", 0.4371, 0.2193, 0.3029], ["O", "1a", 0.499, 0.701, 0.5808], ["O", "1a", 0.6029, 0.1501, 0.9628], ["O", "1a", 0.6393, 0.5384, 0.3082], ["O", "1a", 0.7521, 0.9851, 0.6915], ["O", "1a", 0.8232, 0.4644, 0.9681], ["O", "1a", 0.844, 0.3989, 0.5733], ["O", "1a", 0.8769, 0.7816, 0.0769], ["O", "1a", 0.981, 0.172, 0.1902], ["O", "1a", 0.9829, 0.6885, 0.4598]]}}, "notes_on_the_results": {"notes": ["The states at the Fermi level are averaged over about 0.1 eV. Its bands overlap so little that this average may be what gives it most of them, so they and the Sommerfeld coefficient are only rough.", "Through its 5 O, each Li shares edges with 1 Li, 1 Cr and 1 P, and corners with 1 Cr and 3 P. Through its 6 O, Cr1 shares corners with 2 Li and 6 P. Through its 6 O, Cr2 shares edges with 2 Li, and corners with 6 P. Through their 4 O, P1 and P2 each share an edge with 1 Li, and corners with 1 Li and 3 Cr. Through their 4 O, P3 and P4 each share corners with 2 Li and 3 Cr.", "No other structure of this formula was found to lie lower.", "The magnetic order is undecided, since the lowest states are too close to rank with confidence.", "Occupations of the d shells' natural orbitals, out of 1 for each spin, with U = 1 eV on Cr: Cr1, majority 0.98, 0.97, 0.72, 0.32, 0.30 and minority 0.26, 0.24, 0.13, 0.11, 0.10; Cr2, majority 0.97 × 2, 0.77, 0.32, 0.29 and minority 0.26, 0.23, 0.12, 0.10, 0.09.", "The electrons with a U may settle in several states, and this is the lowest that a search found in this cell.", "It has no gap, as the valence and conduction bands overlap, by at least 0.05 eV.", "The crystal comes out as a metal with its U, which suits insulators: a U favours moments, and an order of charges or orbitals that would open a gap can be missed."]}, "run_times": {"relaxation_and_ground_state": ["The learned potential PET-OMat, first guess at the structure, which DFT may not use (27 atoms): 15 s on 4 vCPUs (Intel Xeon).", "r²SCAN+U single point, 30 runs: from 11 s (27 atoms, 20 k-points, spin-polarised, light settings) to 7.1 min (54 atoms, 176 k-points, spin-polarised) on 16 vCPUs, summing to 51 min.", "r²SCAN+U search for the lowest filling of the orbitals, 2 runs (27 atoms, 12 k-points, spin-polarised, light settings): 29 to 63 s each on 4 vCPUs (Intel Xeon).", "r²SCAN+U relaxation, 3 runs (spin-polarised): from 7.7 min (27 atoms, 144 k-points, 9 steps) to 9.7 min (54 atoms, 80 k-points, 8 steps) on 16 vCPUs (Intel Xeon), summing to 27 min.", "r²SCAN+U single point with band energies, 4 runs (27 atoms, 352 k-points, spin-polarised): from 1.9 min (bands at 37 k-points) to 6.3 min (bands at 46 k-points) on 16 vCPUs (Intel Xeon), summing to 14 min.", "Together these used 24 vCPU-hours."]}}